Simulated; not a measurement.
{"property": "hyperfine couplings of a paramagnetic defect, as ESR and ENDOR would see them", "host": "monoclinic ZrO₂", "formula": "ZrO2", "defect": "Mo on a site of Zr", "symbol": "Mo_Zr", "charge": -1, "spin_S": "3/2", "method": "Every coupling is calculated by DFT, and not measured, in the plane-wave PAW program VASP 6.6.1 (a patched build), with the tensors as in Szász, Hornos, Marsman and Gali (Phys. Rev. B 88, 075202). Each is under its method's name: the screened hybrid HSE06; DD-PBE0, an unscreened hybrid with a share of 1/ε∞ = 0.206 of exact exchange (with ε∞ from r²SCAN in our DFT code); the meta-GGA r²SCAN; or the GGA PBEsol. With less exact exchange a trapped carrier tends to spread further. The cell has 144 sites, on r²SCAN's lattice from our DFT code, with the Γ point alone, a cutoff of 400 eV and the PAW files Mo_sv_GW, O and Zr_sv_GW. The starting structure and the spin came from an earlier search over sites, shapes and spins, in r²SCAN and HSE06 in our DFT code. HSE06 relaxed it at that spin, aiming at forces under 0.05 eV/Å. Each method was then made self-consistent at that one structure and spin, from HSE06's orbitals. The contact term includes VASP's perturbative term for the core's polarisation at Mo and O, which VASP finds with a GGA's potential in every method. It leaves out the frozen core's polarisation at Zr. No zero-field splitting is given, since this method can't give one for spins on heavier atoms or on separate anions. The calculation is scalar-relativistic, with no spin–orbit coupling, and so has no g shift and no orbital term. It has no vibrations either. Nuclear spins, moments and abundances are from EasySpin's table, after Stone (IAEA INDC(NDS)-0658 and 0650).", "lab_check": "For transition-metal guests' own nuclei, the method missed its check against 28 measured couplings: HSE06's median error in a coupling's size was 39%, with 8 within 30%. DD-PBE0's was 39%, r²SCAN's 51% and PBEsol's 48%. Even the 16 d³ and d⁵ ions of V to Fe, which have little orbital moment, were all too small in size in HSE06, by 30 to 57%. The 5 d⁷ and d⁸ ions of Co, Ni and Cu, whose orbital term is left out, were all too large, by 15 to 216%. For nuclei other than transition-metal guests' own, the method passed its check against 73 measured couplings of 45 centres: HSE06's median error in a coupling's size was 7%, with 65 within 30%. DD-PBE0's was 7%, r²SCAN's 10% and PBEsol's 19%. HSE06's median error in 16 measured quadrupole couplings' sizes was 8%, and 58 of 71 centres had the point group of their source's model. Signs weren't checked, and many of the measured values were read from abstracts or from others' tables. Another 8 measured centres have no finished calculation.", "known_error": "In tests in HSE06 on a few centres, the largest coupling of the atom with the most spin changed by up to 7% in a cell twice as large (5 centres, in SiC, AlN, Si₃N₄ and HfO₂), by up to 3% with a higher cutoff and finer grids (9 centres), and by under 1% when relaxed further (10). In the first two of those tests, weaker couplings changed by up to 11% and 6%. All of those were at the Γ point. For five more centres in smaller cells of InGaZnO₄, In₂O₃ and ZnO, three of them at a mean-value point, the higher cutoff and finer grids changed none by over 4%. In narrower gaps the spin reaches further, and the errors are larger: for Se⁺ in Si, in PBEsol, 512 sites on a mesh changed the nearest Si's coupling by about 20%, and a weaker one by over a factor of two. Each PAW file was tested on a few small radicals or free ions, against all-electron X2C in PySCF in the same functional, with the coupling's operator by our own code. Each isotope below has VASP's error in a for the worst test with s-like spin, and for the worst with pure p or d spin, whose a comes from polarisation alone, where there was such a test. Those errors are percentages of the all-electron HSE06 value, and a positive one lies on the side away from zero. With p or d spin, much of r²SCAN's and PBEsol's difference from HSE06 in a is this error in the core's treatment, so b and the atoms' spins compare the functionals more fairly. The field gradients weren't tested in that way. Quadrupole couplings of B, Zn, Ga, Ge and In may be somewhat off. Searching 47 defects again, with three times the random moves, found a state that was over 0.1 eV lower at 5 of their 154 stable charges (3%), all in oxides.", "definitions": "Couplings are for H = S·A·I, with the state's whole spin S, and include the sign of the isotope's magnetic moment. The isotropic part a is the contact term. The axial part b is half of the dipolar principal value of largest size, so an axial tensor has a + 2b along its axis and a − b across it. At g = 2, 28.0 MHz splits a line by 1 mT. Vzz is the electric field gradient's principal value of largest size, and η is |Vxx − Vyy|/|Vzz|. In the methods other than HSE06, b and Vzz are from the principal values whose axes lie nearest to HSE06's. An atom's spin is the net spin, in electrons, of all the space that is nearer to it than to any other atom, so a vacancy's is shared among its neighbours. The parts by angular momentum are those within its PAW sphere, which misses much of a diffuse orbital and can take in some of a neighbour's. Places are in Å from the defect's middle. They and the axes are in the Cartesian frame of the primitive cell below. A small v is a vacancy.", "notes": ["Spin lies in the d shell of Mo. Except in high-spin d⁵ and octahedral d³, the missing orbital term can change its couplings by up to a factor of three, or even their sign.", "A small a of Zr is rough, and wasn't used in finding the point group. The couplings were calculated with VASP's fine grid doubled. "], "structure_in_HSE06": {"in_words": "One Mo lies on a 7-fold site of Zr, with 6 O at 2.03 to 2.25 Å.", "atoms_as_element_x_y_z_spin": ["Mo 0.00 0.00 0.00 2.44", "O -1.73 1.05 -0.12 0.09", "O -0.74 -0.80 -1.75 0.07", "O -1.08 -1.57 0.93 0.07", "O 1.17 1.49 -1.05 0.06", "O 1.67 -1.22 -0.80 0.06", "O 0.76 1.35 1.62 0.06", "O 1.34 -1.29 2.00 0.05"]}, "spin_on_all_atoms_by_element": {"HSE06": {"Mo": 2.44, "O": 0.48, "Zr": 0.08}, "DD-PBE0": {"Mo": 2.42, "O": 0.49, "Zr": 0.09}, "r²SCAN": {"Mo": 2.38, "O": 0.5, "Zr": 0.11}, "PBEsol": {"Mo": 2.26, "O": 0.57, "Zr": 0.17}}, "isotopes": {"⁹⁵Mo": {"I": "5/2", "γ/2π_MHz/T": -2.788, "Q_barn": -0.022, "natural_abundance_percent": 15.92, "tests_on_radicals": {"with pure d spin": {"all_electron_a_in_HSE06_MHz": 182, "VASP's_error_percent": {"HSE06": -7, "r²SCAN": -14, "PBEsol": -7}}}}, "¹⁷O": {"I": "5/2", "γ/2π_MHz/T": -5.774, "Q_barn": -0.0256, "natural_abundance_percent": 0.038, "tests_on_radicals": {"with s-like spin": {"all_electron_a_in_HSE06_MHz": -275, "VASP's_error_percent": {"HSE06": 3, "r²SCAN": 15, "PBEsol": 6}}, "with pure p spin": {"all_electron_a_in_HSE06_MHz": -58.8, "VASP's_error_percent": {"HSE06": 5, "r²SCAN": 69, "PBEsol": 19}}, "VASP's_error_in_b_in_HSE06_percent": 2}}, "⁹¹Zr": {"I": "5/2", "γ/2π_MHz/T": -3.975, "Q_barn": -0.176, "natural_abundance_percent": 11.22, "tests_on_radicals": {"with pure d spin": {"all_electron_a_in_HSE06_MHz": 241, "VASP's_error_percent": {"HSE06": 16, "r²SCAN": 58}}, "with s-like spin": {"all_electron_a_in_HSE06_MHz": -255, "VASP's_error_percent": {"HSE06": -12, "r²SCAN": -9, "PBEsol": -10}}, "VASP's_error_in_b_in_HSE06_percent": 0}}}, "about_the_shells": "No symmetry was imposed on the runs. The approximate point group has those of the crystal's operations that keep the nearby atoms within 0.07 Å (0.2 Å in a flexible network, if its bonds match), and the main spins and their couplings within 15%, in HSE06 or on a mesh if one was run. Spins and tensors are averaged over it, since the supercell and its k-point often have less symmetry than the defect. Where they split like nuclei by more than that, the group found is too low. A shell is the nuclei of one element that lie about as far from the defect's middle and whose principal values match within about 5% of the largest, by symmetry or by chance. Its values are their mean, and its place, neighbours and axis are those of one of them. Only the defect's own atoms, those with the most spin and the most strongly coupled are given, and none that lies nearly as close to the defect's image in the next cell. The values are for one frozen structure, whose spin can be gathered on fewer atoms than ESR finds. A real centre that hops or tunnels between like distortions shows their average, and one on another of the host's sites may differ.", "approximate_point_group": "C1", "shells": [{"nucleus": "⁹⁵Mo", "count": 1, "role": "the defect's own and the one with the most spin in HSE06", "place_Å": "0.00 0.00 0.00", "neighbours": "6 O at 2.03 to 2.25 Å", "spin_on_each_atom": {"HSE06": 2.439, "DD-PBE0": 2.42, "r²SCAN": 2.384, "PBEsol": 2.26}, "spin_in_its_sphere_in_HSE06": {"s": 0.009, "p": -0.003, "d": 2.165, "f": 0.002}, "isotropic_a_MHz": {"HSE06": 93.2, "DD-PBE0": 91.8, "r²SCAN": 87.8, "PBEsol": 61.1}, "core's_part_of_a_in_HSE06_MHz": 17.0, "axial_b_MHz": {"HSE06": -2.07, "DD-PBE0": -2.1, "r²SCAN": -1.78, "PBEsol": -2.25}, "principal_values_in_HSE06_MHz": [96.9, 93.6, 89.0], "axis_of_b_in_HSE06": "0.45 -0.51 0.73", "quadrupole_coupling_eQVzz/h_MHz": {"HSE06": -1.16, "DD-PBE0": -1.14, "r²SCAN": -1.24, "PBEsol": -1.07}, "η_in_HSE06": 0.58}, {"nucleus": "¹⁷O", "count": 1, "place_Å": "1.34 -1.29 2.00", "from_the_nearest_atom_with_the_most_spin_Å": 2.73, "neighbours": "3 Zr at 2.09 to 2.16 Å", "spin_on_each_atom": {"HSE06": 0.046, "DD-PBE0": 0.047, "r²SCAN": 0.047, "PBEsol": 0.052}, "spin_in_its_sphere_in_HSE06": {"s": 0.004, "p": 0.022}, "isotropic_a_MHz": {"HSE06": -10.7, "DD-PBE0": -10.8, "r²SCAN": -11.8, "PBEsol": -11.1}, "core's_part_of_a_in_HSE06_MHz": 1.13, "axial_b_MHz": {"HSE06": -1.64, "DD-PBE0": -1.65, "r²SCAN": -1.7, "PBEsol": -1.62}, "principal_values_in_HSE06_MHz": [-14.0, -9.19, -8.95], "axis_of_b_in_HSE06": "0.52 -0.51 0.69", "quadrupole_coupling_eQVzz/h_MHz": {"HSE06": 1.64, "DD-PBE0": 1.59, "r²SCAN": 1.5, "PBEsol": 1.26}, "η_in_HSE06": 0.42}, {"nucleus": "¹⁷O", "count": 1, "place_Å": "1.67 -1.22 -0.80", "from_the_nearest_atom_with_the_most_spin_Å": 2.22, "neighbours": "3 Zr at 2.13 to 2.26 Å and 1 Mo at 2.22 Å", "spin_on_each_atom": {"HSE06": 0.061, "DD-PBE0": 0.063, "r²SCAN": 0.064, "PBEsol": 0.069}, "spin_in_its_sphere_in_HSE06": {"s": 0.001, "p": 0.018}, "isotropic_a_MHz": {"HSE06": -3.53, "DD-PBE0": -3.58, "r²SCAN": -5.83, "PBEsol": -3.28}, "core's_part_of_a_in_HSE06_MHz": 1.07, "axial_b_MHz": {"HSE06": 1.34, "DD-PBE0": 1.34, "r²SCAN": 1.28, "PBEsol": 1.38}, "principal_values_in_HSE06_MHz": [-5.14, -4.61, -0.84], "axis_of_b_in_HSE06": "-0.31 0.41 0.86", "quadrupole_coupling_eQVzz/h_MHz": {"HSE06": -0.82, "DD-PBE0": -0.85, "r²SCAN": -0.93, "PBEsol": -1.04}, "η_in_HSE06": 0.51}, {"nucleus": "¹⁷O", "count": 1, "place_Å": "-1.08 -1.57 0.93", "from_the_nearest_atom_with_the_most_spin_Å": 2.12, "neighbours": "2 Zr at 2.04 to 2.12 Å and 1 Mo at 2.12 Å", "spin_on_each_atom": {"HSE06": 0.066, "DD-PBE0": 0.067, "r²SCAN": 0.068, "PBEsol": 0.074}, "spin_in_its_sphere_in_HSE06": {"s": -0.001, "p": 0.01}, "isotropic_a_MHz": {"HSE06": 2.4, "DD-PBE0": 2.26, "r²SCAN": -0.51, "PBEsol": 2.5}, "core's_part_of_a_in_HSE06_MHz": 0.77, "axial_b_MHz": {"HSE06": 1.23, "DD-PBE0": 1.22, "r²SCAN": 1.07, "PBEsol": 1.23}, "principal_values_in_HSE06_MHz": [4.86, 2.01, 0.33], "axis_of_b_in_HSE06": "0.47 0.80 -0.37", "quadrupole_coupling_eQVzz/h_MHz": {"HSE06": -2.08, "DD-PBE0": -2.06, "r²SCAN": -1.96, "PBEsol": -2.05}, "η_in_HSE06": 0.36}, {"nucleus": "⁹¹Zr", "count": 1, "place_Å": "-2.44 0.36 -2.01", "from_the_nearest_atom_with_the_most_spin_Å": 3.18, "neighbours": "7 O at 2.06 to 2.27 Å", "spin_on_each_atom": {"HSE06": 0.003, "DD-PBE0": 0.004, "r²SCAN": 0.005, "PBEsol": 0.009}, "spin_in_its_sphere_in_HSE06": {"s": 0.002, "d": 0.001}, "isotropic_a_MHz": {"HSE06": -4.21, "DD-PBE0": -4.32, "r²SCAN": -3.77, "PBEsol": -5.13}, "axial_b_MHz": {"HSE06": -0.26, "DD-PBE0": -0.26, "r²SCAN": -0.23, "PBEsol": -0.27}, "principal_values_in_HSE06_MHz": [-4.73, -4.14, -3.76], "axis_of_b_in_HSE06": "0.88 -0.07 0.47", "quadrupole_coupling_eQVzz/h_MHz": {"HSE06": -22.0, "DD-PBE0": -21.9, "r²SCAN": -21.6, "PBEsol": -21.2}, "η_in_HSE06": 0.06}, {"nucleus": "¹⁷O", "count": 1, "place_Å": "-1.73 1.05 -0.12", "from_the_nearest_atom_with_the_most_spin_Å": 2.03, "neighbours": "2 Zr at 2.00 to 2.13 Å and 1 Mo at 2.03 Å", "spin_on_each_atom": {"HSE06": 0.088, "DD-PBE0": 0.089, "r²SCAN": 0.089, "PBEsol": 0.097}, "spin_in_its_sphere_in_HSE06": {"s": -0.001, "p": 0.019}, "isotropic_a_MHz": {"HSE06": 1.12, "DD-PBE0": 1.05, "r²SCAN": -2.01, "PBEsol": 1.58}, "core's_part_of_a_in_HSE06_MHz": 1.31, "axial_b_MHz": {"HSE06": 1.75, "DD-PBE0": 1.73, "r²SCAN": 1.58, "PBEsol": 1.72}, "principal_values_in_HSE06_MHz": [4.61, -1.31, 0.05], "axis_of_b_in_HSE06": "0.82 -0.37 0.44", "quadrupole_coupling_eQVzz/h_MHz": {"HSE06": -1.39, "DD-PBE0": -1.36, "r²SCAN": -1.26, "PBEsol": -1.28}, "η_in_HSE06": 0.5}, {"nucleus": "¹⁷O", "count": 1, "place_Å": "-0.74 -0.80 -1.75", "from_the_nearest_atom_with_the_most_spin_Å": 2.06, "neighbours": "2 Zr at 2.04 to 2.08 Å and 1 Mo at 2.06 Å", "spin_on_each_atom": {"HSE06": 0.069, "DD-PBE0": 0.07, "r²SCAN": 0.071, "PBEsol": 0.077}, "spin_in_its_sphere_in_HSE06": {"p": 0.017}, "isotropic_a_MHz": {"HSE06": 0.33, "DD-PBE0": 0.25, "r²SCAN": -2.18, "PBEsol": 0.43}, "core's_part_of_a_in_HSE06_MHz": 1.17, "axial_b_MHz": {"HSE06": 1.79, "DD-PBE0": 1.78, "r²SCAN": 1.57, "PBEsol": 1.76}, "principal_values_in_HSE06_MHz": [3.91, -2.32, -0.62], "axis_of_b_in_HSE06": "0.37 0.20 0.91", "quadrupole_coupling_eQVzz/h_MHz": {"HSE06": -1.39, "DD-PBE0": -1.39, "r²SCAN": -1.35, "PBEsol": -1.48}, "η_in_HSE06": 0.93}, {"nucleus": "¹⁷O", "count": 1, "place_Å": "1.17 1.49 -1.05", "from_the_nearest_atom_with_the_most_spin_Å": 2.16, "neighbours": "3 Zr at 2.14 to 2.25 Å and 1 Mo at 2.16 Å", "spin_on_each_atom": {"HSE06": 0.059, "DD-PBE0": 0.059, "r²SCAN": 0.06, "PBEsol": 0.065}, "spin_in_its_sphere_in_HSE06": {"s": -0.001, "p": 0.011}, "isotropic_a_MHz": {"HSE06": 1.43, "DD-PBE0": 1.33, "r²SCAN": -1.07, "PBEsol": 1.64}, "core's_part_of_a_in_HSE06_MHz": 0.79, "axial_b_MHz": {"HSE06": 1.08, "DD-PBE0": 1.07, "r²SCAN": 0.94, "PBEsol": 1.12}, "principal_values_in_HSE06_MHz": [3.58, 0.43, 0.27], "axis_of_b_in_HSE06": "0.69 0.53 -0.49", "quadrupole_coupling_eQVzz/h_MHz": {"HSE06": -1.56, "DD-PBE0": -1.57, "r²SCAN": -1.58, "PBEsol": -1.66}, "η_in_HSE06": 0.31}], "agreement_between_methods": {"about": "Each is against HSE06. The overlap is 1 − Σ|s − s′|/Σ(|s| + |s′|) over all atoms, and is 1 where their spins are the same. The counts and the mean are over the shells above that have a principal value of 5 MHz or more in HSE06, and the mean is of the changes' sizes, in the principal value whose axis lies nearest to that of HSE06's largest. DD-PBE0 has nearly HSE06's share of exact exchange in this host, so their agreement is little test.", "DD-PBE0": {"overlap_of_the_atoms'_spins": 0.99, "shells_with_the_same_sign_of_a": "3 of 3", "same_strongest_shell": true, "mean_change_in_the_largest_principal_value_percent": 1}, "r²SCAN": {"overlap_of_the_atoms'_spins": 0.98, "shells_with_the_same_sign_of_a": "3 of 3", "same_strongest_shell": true, "mean_change_in_the_largest_principal_value_percent": 20}, "PBEsol": {"overlap_of_the_atoms'_spins": 0.94, "shells_with_the_same_sign_of_a": "3 of 3", "same_strongest_shell": true, "mean_change_in_the_largest_principal_value_percent": 13}}, "host_crystal": {"space_group": "P2_1/c", "primitive_cell_Å": ["5.1534 0.0000 -0.0098", "0.0000 5.2249 0.0000", "-0.8617 0.0000 5.2606"], "supercell_matrix": [[-1, -2, -1], [1, -2, 1], [-2, 1, 1]], "nearest_image_Å": 12.5}, "run_times": ["a rough start in PBEsol or PBEsol+U, an HSE06 relaxation, and the couplings in HSE06 and then in the three other methods, in VASP (144 atoms): 8,442 s on 16 vCPUs (AMD EPYC)."]}